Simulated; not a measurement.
{"formula": "NaAu3ZrSe4", "space_group": "P-43m", "property": "refractive index and optical absorption", "method": {"name": "r²SCAN+rVV10 by independent particles, moved to HSE06's gap, without excitons, local fields, phonons or spin–orbit coupling", "program": "dft", "known_error": "In our tests on 54 crystals with direct gaps over 1.2 eV, it missed the refractive index measured below the gap by 3% on average, while Abbe numbers were about a quarter too high, and absorption near the edge was often only half the measured."}, "caution": "Some of these results are doubtful; see the notes after them.", "structure": {"cell": {"a": 6.188}, "sites": [["Na", "1a", 0, 0, 0], ["Au", "3c", 0, 0.5, 0.5], ["Zr", "1b", 0.5, 0.5, 0.5], ["Se", "4e", 0.2608, 0.2608, 0.2608]], "relaxed_in": "r²SCAN+rVV10", "starting_structure": "a calculated one from the Open Quantum Materials Database"}, "values": {"refractive_index_at_long_wavelengths": 2.82, "electronic_permittivity": 7.97, "refractive_index_at_589_nm": 2.98, "abbe_number": null, "onset_of_direct_absorption_at_1_per_μm_eV": 1.18, "onset_above_band_gap_eV": 0.23, "onset_of_direct_absorption_at_10_per_μm_eV": 2.62, "direct_absorption_at_589_nm_per_μm": 7.1, "efficiency_of_an_ideal_solar_cell_0.5_μm_thick_by_direct_absorption_percent": 24.6}, "ground_state": {"method": "r²SCAN+rVV10", "program": "dft", "energy_above_hull_meV_per_atom": 173, "magnetic_order": "none"}, "notes_on_the_results": {"notes": ["Every transition is moved up by 0.68 eV, which makes the least direct gap 1.16 eV, as in HSE06. The band gap in HSE06 is 0.95 eV, and without phonons nothing is absorbed between the two.", "The transition across r²SCAN+rVV10's least direct gap, at Γ, is allowed: its Kane energy 2|p|²/m is 4.48 eV, as a mean over polarisations. That is summed over the 3 transitions within about 0.03 eV of the lowest.", "Up to 8 eV, the mean ε₂, smoothed by 0.1 eV, has peaks of 9.4 at 3.8 eV, 7.3 at 5.6 eV and 7.6 at 7.7 eV.", "Light of 589 nm lies above the direct gap, so the index there is the real part of a complex one, which we haven't tested and which can change fast with the wavelength. The index rises by 0.2148 from 656 to 486 nm, for an Abbe number of 9.2, which doesn't count, since the crystal absorbs at or near those wavelengths.", "Sunlight (AM1.5G) offers 50.9 mA/cm² above the band gap of 0.95 eV, of which a film 500 nm thick on a mirror, with no reflection at its front, absorbs 40.7 by direct transitions. With only the radiative loss of a perfect absorber with that gap, a film's efficiency would be 24.6%. That is as uncertain as the absorption near the edge.", "The shift exceeds the gap that it corrects, so the strength of the absorption near the edge is uncertain.", "Spin–orbit coupling, which is left out, narrows the least direct gap by 0.16 eV, and may move the onsets by as much. The absorption at 589 nm could then be much stronger.", "The onsets share the error of HSE06's gap. In our tests on 27 semiconductors to which it gave under 1 eV, HSE06 missed the measured gap by 0.2 eV on average.", "The remaining notes are on the crystal's structure and ground state.", "In r²SCAN+rVV10, a gap as narrow as this crystal's is often half the real one, or less."]}, "run_times": {"this_property": ["HSE06 single point with band energies (9 atoms, 54 k-points, bands at 1 k-point): 31 s on 16 vCPUs (Intel Xeon).", "r²SCAN+rVV10 single point with independent-particle optics (9 atoms, 128 k-points, 120 bands, k·p interpolation between the k-points): 59 s on 4 vCPUs (Intel Xeon).", "r²SCAN+rVV10 single point with independent-particle optics (9 atoms, 128 k-points, 1 k-point for the optics, 17 empty bands): 33 s on 4 vCPUs (Intel Xeon).", "Together these used 14 vCPU-minutes."]}}